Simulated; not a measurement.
{"formula": "Ti5Sn3O", "space_group": "P6_3/mcm", "property": "optical response and colour of a metal", "method": {"name": "r²SCAN", "program": "dft", "known_error": "In our tests on 21 metals, its reflectance near 633 nm missed the measured one by 4 percentage points in the median, but by 19 to 28 in copper, TiN and AuAl₂, and in an earlier test by 38 in VN."}, "notes": ["The spectrum is that of independent particles, without local fields or spin–orbit coupling. The free electrons' damping isn't calculated, but taken as 0.1 eV. The transitions between bands are smeared by 0.1 eV, and their lifetimes, which would smooth peaks and dips, are left out.", "A reflectance is a flat surface's at normal incidence, and the colour is that of its mirror reflection in daylight. They and ε are means over polarisations. The film is free-standing and has that mean ε, and the sunlight is AM1.5G. The sphere is far smaller than the wavelength, and a value for a range is a mean over photon energy.", "The lowest plasmon is taken as the first energy at which ε₁ rises through zero with an ε₂ under 2, or under 5 if that zero is sharp. The strongest peak of energy loss can lie far higher. Over 8 eV ε₁ often grazes zero, so the plasmon can be many eV wide, and another zero could have counted. Its energy hasn't been tested against measurement."], "structure": {"cell": {"a": 8.007, "c": 5.391}, "sites": [["Ti", "4d", "1/3", "2/3", 0], ["Ti", "6g", 0.2205, 0, 0.25], ["Sn", "6g", 0.5962, 0, 0.25], ["O", "2b", 0, 0, 0]], "relaxed_in": "r²SCAN", "starting_structure": "a calculated one from the Alexandria database"}, "values": {"unscreened_plasma_energy_of_free_electrons_eV": 2.38, "least_unscreened_plasma_energy_over_polarisations_eV": 1.72, "polarisation_of_plasmon_and_onset": "along c", "lowest_plasmon_eV": 16.06, "interband_onset_eV": null, "reflectance_percent": {"450 nm": 46, "550 nm": 48, "633 nm": 52, "650 nm": 51}, "permittivity_at_633_nm": {"ε1": 2.0, "ε2": 21}, "interband_ε2": {"0.5 eV": 45, "0.75 eV": 32, "1 eV": 28, "1.25 eV": 27, "1.5 eV": 23, "2 eV": 20, "3 eV": 12, "5 eV": 9.6}, "colour_CIELAB": {"L*": 75, "a*": 2, "b*": 2, "C*": 3}, "sunlight_absorbed_by_an_opaque_piece_percent": 47, "daylight_through_a_10_nm_film_percent": 26, "width_of_hyperbolic_range_eV": 0.0, "absorption_of_a_small_sphere_in_water_um2_per_um3": {"400 to 700 nm": 15, "700 to 1350 nm": 5.4}, "mean_interband_ε2_from_800_to_2500_nm": 29}, "ground_state": {"method": "r²SCAN", "program": "dft", "energy_above_hull_meV_per_atom": 13, "magnetic_order": "none"}, "notes_on_the_results": {"notes": ["The free electrons' plasma energy is 2.38 eV (1.7 across c and 3.3 along c). The plasmon is given for light polarised along c, where the crystal conducts best. That polarisation's ε₁ first rises through zero at 0.84 eV, but with an ε₂ of 26 that is too damped to count as a plasmon. The lowest zero that is sharp, or has little loss, is the plasmon at 16.06 eV.", "Up to 8 eV, the mean ε₂ of the transitions between bands has a local peak of 12 at 6.2 eV. For light polarised along c, the ε₂ of the transitions between bands is already over 1 at 0.3 eV, the lowest energy that is looked at, so no onset is given. A clear window, in which it stays under 1 just above the plasmon, is looked for only where the plasmon lies under 5 eV.", "At 633 nm, by axis, ε is 3.4 + 16i across c and −0.72 + 30i along c. Depending on the polarisation, it reflects 47% across c and 61% along c, a contrast of 14 points.", "The absorption of a small sphere of it in water has no strong, clear peak between 0.5 and 5 eV, but rises to 48 μm² per μm³ by 5 eV. The sphere's plasmon needs ε₁ near −3.5 and a small ε₂.", "From 3.27 eV to 4.00 eV, ε₁ is negative for one polarisation and positive for another, and that is the widest of several such stretches. But to count as hyperbolic it has to be larger in size than ε₂ in both, and no such range is 0.05 eV wide. Within that stretch it comes nearest at 3.84 eV, where ε is 1.9 + 10i across c and −1.4 + 9.3i along c."]}, "run_times": {"this_property": ["r²SCAN single point with independent-particle optics (18 atoms, 288 k-points, 139 empty bands): 97 min on 4 vCPUs (AMD EPYC)."]}}